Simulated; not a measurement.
{"formula": "GaPOSe3", "space_group": "P1", "property": "electric field gradients and quadrupole couplings", "method": {"name": "r²SCAN", "program": "dft", "known_error": "In our tests on 74 crystals, 83 quadrupole couplings of various elements lay typically 10% from the measured ones, and within 25% four times in five, though small ones can be far off."}, "notes": ["The gradients are for atoms at rest. Vzz is the tensor's principal value of largest size. A coupling is the size of eQVzz/h, for the isotope's tabulated quadrupole moment Q (Stone, IAEA, INDC(NDS)-0833, 2021). A site's number counts its element's sites in the structure's order.", "The remaining notes are on the crystal's structure and ground state.", "The gap in r²SCAN is typically 20 to 30% too narrow, by our tests."], "caution": "Some of these results are doubtful; see the notes after them.", "values": {"sites": {"Ga": {"Vzz_1e21_V_per_m2": -3.47, "asymmetry": 0.9, "Vzz_axis": "at 76° to its shortest bond (to O)", "isotope": "69Ga", "quadrupole_coupling_size_MHz": 14.3, "highest_NQR_line_MHz": 8.08}, "P": {"Vzz_1e21_V_per_m2": -0.73, "asymmetry": 0.86}, "O": {"Vzz_1e21_V_per_m2": 11.3, "asymmetry": 0.26, "isotope": "17O", "quadrupole_coupling_size_MHz": 7.02, "highest_NQR_line_MHz": 2.08}, "Se1": {"Vzz_1e21_V_per_m2": -40.2, "asymmetry": 0.98}, "Se2": {"Vzz_1e21_V_per_m2": 40.0, "asymmetry": 0.96}, "Se3": {"Vzz_1e21_V_per_m2": -41.6, "asymmetry": 0.96}}}, "structure": {"cell": {"a": 5.493, "b": 6.012, "c": 5.871, "alpha": 120.26, "beta": 114.47, "gamma": 91.11}, "sites": [["Ga", "1a", 0, 0, 0], ["P", "1a", 0.7765, 0.2342, 0.4752], ["O", "1a", 0.8692, 0.0199, 0.2645], ["Se", "1a", 0.1396, 0.6033, 0.7884], ["Se", "1a", 0.4217, 0.3521, 0.2522], ["Se", "1a", 0.6294, 0.1032, 0.6981]], "relaxed_in": "r²SCAN", "starting_structure": "a calculated one from the Open Quantum Materials Database"}, "ground_state": {"method": "r²SCAN", "program": "dft", "energy_above_hull_meV_per_atom": 96, "magnetic_order": "none"}, "notes_on_the_results": {"notes": ["By Löwdin's projections, Ga's p orbital along the axis of Vzz holds 0.57 electrons, and the two across it 0.50 each on average. These counts move charge from anions to cations, so they compare only between sites with like neighbours, and to about 0.03 electron. In our tests an imbalance of under 0.2 electron followed the gradient poorly.", "Where the asymmetry is near 1, Vzz's sign and axis say little."]}, "run_times": {"this_property": ["r²SCAN single point with electric field gradients (6 atoms, 252 k-points): 28 s on 4 vCPUs (AMD EPYC).", "r²SCAN single point (6 atoms, 252 k-points): 34 s on 4 vCPUs (AMD EPYC).", "Together these used 4.1 vCPU-minutes."]}}